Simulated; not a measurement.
{"formula": "MgCrPaO6", "space_group": "C2", "property": "effective masses", "method": {"name": "r²SCAN without spin–orbit coupling or phonons, as the bare bands' conductivity masses, averaged over each edge's carriers at 300 K", "program": "The DFT code and BoltzTraP2 26.3.1", "known_error": "We have no test on magnets or on bands as narrow as its holes', whose masses depend strongly on the functional, and whose real carriers often hop as small polarons."}, "notes": ["A carrier's mass is the harmonic mean over directions.", "The distance to the next band is the least at one k-point, among the states within 0.1 eV of the edge.", "A density-of-states mass is that of one band with both spins which would hold as many carriers.", "The moments are held in their order, which a real crystal may have lost at 300 K. Another order, even of nearly the same energy, can halve or double a heavy mass.", "In reality an actinide's 5f bands are much changed by spin–orbit coupling and by correlation, which are left out, so the figures for any edge that is made of them are only a rough guide.", "Coordinates of k are in the reciprocal axes of the conventional cell.", "The remaining notes are on the crystal's structure and ground state.", "Few compounds of Pa have been made, so a missing competing phase is likelier than usual.", "r²SCAN can choose the wrong magnetic order, or give one to a crystal that really has none."], "caution": "Some of these results are doubtful; see the notes after them.", "values": {"electron_mass_mₑ": 2.8, "electron_masses_by_direction_mₑ": {"at 5° from a": 1.3, "at 5° from the normal to the ab plane": 6.3, "along b": 9.2}, "electron_density_of_states_mass_mₑ": 2.2, "effective_density_of_conduction_states_at_300_K_per_cm3": 8.5e+19, "conduction_bottom_at": "Γ", "distance_to_the_next_conduction_band_of_its_spin_eV": 0.17, "distance_to_the_conduction_bottom_of_the_other_spin_eV": 0.9, "hole_mass_mₑ": 3.5, "hole_masses_by_direction_mₑ": {"at 15° from [101]": 2.0, "along b": 3.8, "at 13° from [10−1]": 10}, "hole_density_of_states_mass_mₑ": 3.5, "effective_density_of_valence_states_at_300_K_per_cm3": 1.6e+20, "valence_top_at": "near k = (0.12, 1, 0.4)", "distance_to_the_next_valence_band_of_its_spin_eV": 0.91, "distance_to_the_valence_top_of_the_other_spin_eV": 0.79}, "structure": {"cell": {"a": 4.957, "b": 8.924, "c": 4.788, "beta": 92.47}, "sites": [["Mg", "2a", 0, 0, 0], ["Cr", "2a", 0, 0.6593, 0], ["Pa", "2b", 0, 0.3417, 0.5], ["O", "4c", 0.1683, 0.5227, 0.2308], ["O", "4c", 0.1678, 0.8341, 0.2382], ["O", "4c", 0.2167, 0.1783, 0.2012]], "relaxed_in": "r²SCAN", "starting_structure": "a calculated one from the Alexandria database"}, "ground_state": {"method": "r²SCAN", "program": "dft", "energy_above_hull_meV_per_atom": 150, "magnetic_order": "ferromagnetic"}, "notes_on_the_results": {"notes": ["The gap of these bands, 0.35 eV, is well under HSE06's, 2.04, but HSE06 can overstate the gaps of such compounds, so either may be the nearer.", "The real crystal may be a metal, without these band edges.", "The remaining notes are on the crystal's structure and ground state.", "The crystal's relaxation began in space group P312 with 9 atoms in the primitive cell, and didn't keep that symmetry.", "Without a U, the gap in r²SCAN of a compound with moments on an open d shell can be several times too narrow."]}, "run_times": {"this_property": ["r²SCAN single point with band energies, 6 runs (9 atoms, 360 k-points, spin-polarised): from 20 s (bands at 1 k-point) to 55 s (bands at 291 k-points) on 16 vCPUs (Intel Xeon), summing to 3.4 min.", "BoltzTraP2, band interpolation and Boltzmann transport (9 atoms, 3 bands, 653 irreducible k-points): 10 s on 4 vCPUs (AMD EPYC).", "Together these used 55 vCPU-minutes."]}}